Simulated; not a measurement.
{"formula": "RhPd2Bi", "space_group": "P4/mmm", "property": "electric field gradients and quadrupole couplings", "method": {"name": "r²SCAN", "program": "our DFT code", "known_error": "In our tests on 74 crystals, 83 quadrupole couplings of various elements lay typically 10% from the measured ones, and within 25% four times in five, though small ones can be far off."}, "notes": ["The gradients are for atoms at rest. Vzz is the tensor's principal value of largest size. A coupling is the size of eQVzz/h, for the isotope's tabulated quadrupole moment Q (Stone, IAEA, INDC(NDS)-0833, 2021, and for Bi arXiv:2503.19488). The gradients are calculated with harder PAW data than usual, which can change the gradients at elements other than Bi by about a tenth.", "Spin–orbit coupling is left out, which can move the gradients at and beside Bi. In our tests it moved some heavy elements' by next to nothing, and Bi's in Bi₂Se₃ by over half.", "The gradient at Pd is what is left of large parts that cancel. In our repeats of gradients over 0.3 × 10²¹ V/m² that passed our other checks, our DFT code's and VASP's sizes differed by over a quarter at 3 of 36 sites of Pd and 12 of 55 of Pt."], "caution": "Some of these results are doubtful; see the notes after them.", "structure": {"cell": {"a": 4.002, "c": 4.183}, "sites": [["Rh", "1a", 0, 0, 0], ["Pd", "2e", 0, 0.5, 0.5], ["Bi", "1c", 0.5, 0.5, 0]], "relaxed_in": "r²SCAN", "starting_structure": "a calculated one from the Alexandria database"}, "values": {"sites": {"Rh": {"Vzz_1e21_V_per_m2": -8.09, "asymmetry": 0.0}, "Pd": {"Vzz_1e21_V_per_m2": -8.25, "asymmetry": 0.15, "isotope": "105Pd", "quadrupole_coupling_size_MHz": 132, "highest_NQR_line_MHz": 39.3}, "Bi": {"Vzz_1e21_V_per_m2": 16.1, "asymmetry": 0.0, "Vzz_axis": "along c", "isotope": "209Bi", "quadrupole_coupling_size_MHz": 165, "highest_NQR_line_MHz": 27.4}}}, "ground_state": {"method": "r²SCAN", "program": "our DFT code", "energy_above_hull_meV_per_atom": 68, "magnetic_order": "none"}, "notes_on_the_results": {"notes": ["By Löwdin's projections, Bi's p orbital along the axis of Vzz holds 0.98 electrons, and the two across it 1.00 each on average. These counts move charge from anions to cations, so they compare only between sites with like neighbours, and to about 0.03 electron. In our tests an imbalance of under 0.2 electron followed the gradient poorly.", "At Rh and Pd, a coarser mesh of k-points may change the gradient by up to a quarter, or by 0.04 × 10²¹ V/m² where it is small."]}, "run_times": {"this_property": ["Our DFT code, r²SCAN single point with electric field gradients (4 atoms, 14,994 k-points, 800 eV cutoff): 40 s on 16 vCPUs (AMD EPYC).", "Our DFT code, r²SCAN single point with electric field gradients (4 atoms, 5,600 k-points, 800 eV cutoff): 58 s on 4 vCPUs (AMD EPYC).", "Our DFT code, r²SCAN single point (4 atoms, 3,136 k-points): 23 s on 4 vCPUs (AMD EPYC).", "Together these used 16 vCPU-minutes."]}}